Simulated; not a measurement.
{"formula": "S", "space_group": "R-3", "property": "the elastic constants, and the bulk, shear and Young's moduli, in a hybrid", "method": {"name": "small strains in a hybrid, starting from the crystal as relaxed in r²SCANh", "program": "dft", "run_in": "r²SCANh", "as_run": ["The DFT code strained the relaxed crystal in r²SCANh. Its stresses are corrected for a coarse k-mesh by runs of r²SCAN."], "by_quantity": ["bulk modulus: r²SCANh, Hill's mean"], "in_general": "The crystal is strained slightly along each independent direction, in the hybrid that relaxed it and its own magnetic order. Each cell's atoms are relaxed on a coarse k-mesh, and r²SCAN's change of stress on a fine one corrects for that, except in a magnetic or correlated insulator, or where a strain nearly closes r²SCAN's gap. The moduli are Hill's means at 0 K. The DFT code relaxes the crystal and each strained cell's atoms, and gives the stresses. Our own scripts combine them and fit the constants."}, "notes": ["The DFT code strained the relaxed crystal in r²SCANh. Its stresses are corrected for a coarse k-mesh by runs of r²SCAN."], "caution": "Some of these results are doubtful; see the notes after them.", "values": {"bulk_modulus_in_GPa": 7, "shear_modulus_in_GPa": 5, "Young's_modulus_in_GPa": 11}, "structure": {"cell": {"a": 10.941, "c": 4.453}, "sites": [["S", "18f", 0.0424, 0.1873, 0.0992]], "relaxed_in": "r²SCANh", "starting_structure": "a measured one from the Crystallography Open Database"}, "notes_on_the_results": {"notes": ["Elastic constants in GPa (atoms relaxed under strains of about 1%, x along a and y in the plane of a and b): C₁₁ = 18.8, C₁₂ = 4.6, C₁₃ = 3.3, C₃₃ = 7.6, C₄₄ = 4.2, C₁₄ = 1.8, C₁₅ = −2.0.", "A polycrystal, by Hill's mean: bulk modulus 6.8 GPa, shear modulus 4.7 GPa, Young's modulus 11.4 GPa, Poisson's ratio 0.22. The crystal is so anisotropic that the mean is only a rough guide, since Reuss's and Voigt's bounds put the shear modulus between 3.9 and 5.4 GPa.", "Held at the hybrid's lattice and not its own, and with its atoms relaxed, r²SCAN gives a bulk modulus of 6.7 GPa and a shear modulus of 4.7 GPa."]}, "run_times": {"this_calculation": ["r²SCAN relaxation in a fixed cell for the elastic constants (6 atoms, 135 k-points, 4 steps): 11 s on 4 vCPUs (Intel Xeon).", "r²SCAN relaxation in a fixed cell for the elastic constants, 4 runs (6 atoms, 135 k-points): from 5 s (5 steps) to 10 s (6 steps) on 16 vCPUs, summing to 30 s.", "r²SCANh relaxation in a fixed cell for the elastic constants, 4 runs (6 atoms, 54 k-points): from 7 s to 20 s (both of those: 3 steps) on 16 vCPUs, summing to 43 s.", "r²SCAN single point for the elastic constants, 8 runs (6 atoms): from 4 s (54 k-points) to 7 s (135 k-points) on 4 vCPUs (Intel Xeon), summing to 46 s.", "Together these used 23 vCPU-minutes."]}}